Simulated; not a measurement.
{"formula": "CdSnSbAs", "space_group": "Cc", "property": "quasiparticle band gap", "method": {"name": "G₀W₀ from HSE06 with the DFT code's correction for the incomplete basis, without phonons or spin–orbit coupling", "program": "The DFT code, with the basis correction from", "known_error": "In our tests on 2 compounds of Cd, G₀W₀ from HSE06 with the basis correction and the self-energy's diagonal alone missed 2 measured band gaps by 0.3 eV on average (by 42% in the median) and by 0.6 at worst, and was always too wide. Spin–orbit coupling was included in 1 of those tests. So narrow a gap in HSE06 may give a larger error. In our tests on six crystals whose gaps in r²SCAN are too narrow to start from, with an extrapolated basis, G₀W₀ from HSE06 without spin–orbit coupling was 0.1 to 0.5 eV wider than the measured gap."}, "notes": ["Spin–orbit coupling on Sb and Sn can narrow the gap by tenths of an eV or more where their p or d states form a band edge, above all a degenerate one."], "caution": "Some of these results are doubtful; see the notes after them.", "values": {"band_gap_eV": 0.2, "gap_type": "direct", "valence_top_at": "Γ", "conduction_bottom_at": "Γ", "least_direct_gap_eV": 0.2, "numerical_error_eV": 0.25, "quasiparticle_weight_at_valence_top": 0.75, "quasiparticle_weight_at_conduction_bottom": 0.76, "gap_between_the_same_states_in_HSE06_eV": 0.19, "gap_between_the_same_states_with_bare_exchange_eV": 4.5, "band_gap_with_spin_orbit_eV": null}, "structure": {"cell": {"a": 8.949, "b": 8.951, "c": 7.598, "beta": 125.32}, "sites": [["Cd", "4a", 0, 0.1382, 0], ["Sn", "4a", 0.0237, 0.3849, 0.5001], ["Sb", "4a", 0.1389, 0.1237, 0.7504], ["As", "4a", 0.1379, 0.3771, 0.2497]], "relaxed_in": "r²SCAN+rVV10", "starting_structure": "a calculated one from the Open Quantum Materials Database"}, "ground_state": {"method": "r²SCAN+rVV10", "program": "dft", "energy_above_hull_meV_per_atom": 9, "band_gap_eV": 0.0, "band_gap_with_spin_orbit_eV": 0.0, "magnetic_order": "none"}, "notes_on_the_results": {"notes": ["On 27 k-points, with the screening and the empty bands cut off at 100 eV, G₀W₀'s gap is an unconverged 0.24 eV between the final edge states. Extrapolating the mesh, from 12 and 27 points, changes that by +0.03 eV. The DFT code's own correction for the incomplete basis, taken from two further runs on that finer mesh, one without it and one with it and with the program's own choice of bands and screening cutoff, changes it by −0.07 eV. The numerical error is about ±0.25 eV, mostly from the basis. The basis's share of that error isn't measured for this crystal, but is taken as 40% of the correction, and at least 0.25 eV.", "A gap as narrow as HSE06's screens too strongly, and one step of GW from it is unreliable.", "The compact d levels of Cd converge very slowly with the basis in GW, so where they form a band edge, the gap rests on the DFT code's correction for that basis, and may be off by a few tenths of an eV. Its accuracy isn't established for Cd, where the error may be larger.", "The gap with spin–orbit coupling isn't given. The coupling's effect is taken from r²SCAN's band edges, and without a hybrid the crystal has hardly any gap.", "The numerical error is as large as the gap or larger, so whether this method leaves a gap is unsure.", "As is usual, this G₀W₀ takes only the self-energy's diagonal, and linearises the quasiparticle equation. The weights Z are from the runs without the basis correction.", "The DFT code gives the quasiparticle levels and their correction for the basis, and our own scripts extrapolate them in k-points and interpolate them onto a denser mesh of k-points.", "The remaining notes are on the crystal's structure and ground state.", "The ground state's bands, in r²SCAN+rVV10, touch or overlap only slightly, and that functional can close a real gap."]}, "run_times": {"this_property": ["G₀W₀@HSE06 quasiparticle energies with their ground state (8 atoms, 12 k-points, 628 bands, 100 eV screening cutoff): 91 s on 4 vCPUs (AMD EPYC).", "G₀W₀@HSE06 quasiparticle energies with their ground state (8 atoms, 3×3×3 k-mesh, 628 bands, 100 eV screening cutoff): 58 s on 16 vCPUs (AMD EPYC).", "r²SCAN+rVV10 single point with band energies (8 atoms, 200 k-points, bands at 11 k-points): 11 s on 16 vCPUs (AMD EPYC).", "G₀W₀@HSE06 quasiparticle energies without the basis correction, with their ground state (8 atoms, 3×3×3 k-mesh, 628 bands, 100 eV screening cutoff): 3.4 min on 4 vCPUs (Intel Xeon).", "G₀W₀@HSE06 quasiparticle energies with the basis correction, with their ground state (8 atoms, 3×3×3 k-mesh, 385 bands, 101 eV screening cutoff): 3.7 min on 4 vCPUs (Intel Xeon).", "r²SCAN single point, 2 runs (8 atoms): 6 s (36 k-points) and 35 s (384 k-points) on 4 vCPUs.", "r²SCAN single point with band energies, 3 runs (8 atoms, 200 k-points): from 9 s (bands at 32 k-points) to 24 s (bands at 17 k-points) on 16 vCPUs, summing to 53 s.", "r²SCAN single point with band energies (8 atoms, 200 k-points, bands at 4 k-points): 29 s on 4 vCPUs (Intel Xeon 6975P-C).", "Together these used 72 vCPU-minutes."]}}